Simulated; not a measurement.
{"formula": "DyCuGe", "space_group": "P6_3mc", "property": "Bader charges", "method": {"name": "r²SCAN, with Bader's analysis of the density", "program": "our DFT code", "known_error": "In our tests on ten compounds of lanthanides with 4f in the core, our DFT code's charge on the lanthanide was 0.03 to 0.08 e higher than VASP's, and no other element's differed by more."}, "notes": ["A Bader charge is not an oxidation state: in a salt it's usually smaller, and in an alloy it also counts how the atoms share the space.", "Our own script averages the atoms' charges, and gives any maximum of the density on a bond between two like atoms of a non-metal or metalloid to those atoms.", "Electrons between the atoms, as in an electride, count as an atom's unless the density has a maximum there.", "The remaining notes are on the crystal's structure and ground state.", "Dy is calculated as trivalent, with its 4f electrons held in the core, so their moment and levels are left out. Its PAW file is pslibrary's, regenerated with an added f projector that was set by agreement with VASP."], "values": {"mean_charges_e": {"Dy": 1.6, "Cu": -0.47, "Ge": -1.14}, "mean_basin_volumes_Å3": {"Dy": 16.5, "Cu": 16.4, "Ge": 23.3}}, "structure": {"cell": {"a": 4.212, "c": 7.305}, "sites": [["Dy", "2a", 0, 0, 0], ["Cu", "2b", "1/3", "2/3", 0.2231], ["Ge", "2b", "1/3", "2/3", 0.7708]], "relaxed_in": "r²SCAN", "starting_structure": "a calculated one from the Materials Project"}, "ground_state": {"method": "r²SCAN", "program": "our DFT code", "energy_above_hull_meV_per_atom": 0, "magnetic_order_without_4f_moments": "none"}, "run_times": {"this_property": ["Our DFT code, r²SCAN single point with Bader charges (6 atoms, 1,008 k-points): 28 s on 4 vCPUs (AMD EPYC)."]}}